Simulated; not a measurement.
{"formula": "Y2Ni3PtIn2", "space_group": "P3m1", "property": "orbital make-up of the electronic states", "method": {"name": "r²SCAN, with Löwdin's projections of the states", "program": "our DFT code", "known_error": "In our tests on 61 crystals, our DFT code and VASP agreed within 0.05 eV on a centre and 1 point on a share nine times in ten, but another choice of orbitals often changes a share by 10 to 60% of itself, and typically moves a centre by 0.1 eV, or by 0.3 for an early metal's d and 0.7 for a metal's p."}, "notes": ["Our DFT code projects the states on free atoms' orbitals, made orthogonal by Löwdin's method, and our own script averages over energy, so counts and shares are approximate.", "A shell's centre is the mean energy of the middle 80% of its filled states, over all its element's atoms, and its marks are the means around their 10% and 90% points. Its count includes its share of the bonds, so a formally empty shell has one too.", "Energies are from the Fermi level, and states are counted down to −12 eV, or −17 for Y 4d, In 5s and In 5p. A shell may have gaps between its marks, so its centre is a mean and needn't be a level. Weight in a distant band can pull a mark far out, and the centre too.", "Densities of states are of both spins, and are converged to about 5%, except beside narrow peaks and in dips. Those at the Fermi level are averaged over about 0.1 eV, so beside a steep edge they take in its tail.", "The rest of the states lies in shells that aren't named, such as most elements' outer s, or in no orbital, as between the atoms. Most metals' empty p shells aren't projected on, so their neighbours' counts and shares take in part of that weight.", "The d shell of Y is wide enough to take in part of the neighbours' states, so its weight in the filled states and at the Fermi level can be too high.", "These states are calculated without spin–orbit coupling, which would split In 5p and Pt 5d."], "structure": {"cell": {"a": 4.422, "c": 8.637}, "sites": [["Y", "1a", 0, 0, 0], ["Y", "1b", "1/3", "2/3", 0.4899], ["Ni", "1a", 0, 0, 0.3285], ["Ni", "1a", 0, 0, 0.6519], ["Ni", "1b", "1/3", "2/3", 0.1683], ["Pt", "1b", "1/3", "2/3", 0.8392], ["In", "1c", "2/3", "1/3", 0.2482], ["In", "1c", "2/3", "1/3", 0.7305]], "relaxed_in": "r²SCAN", "starting_structure": "a calculated one from the Open Quantum Materials Database"}, "values": {"filled_shells": {"Y 4d": {"electrons_per_atom": 2.2, "centre_eV": -2.41, "lower_mark_eV": -5.6, "upper_mark_eV": -0.4}, "Ni 3d": {"electrons_per_atom": 8.9, "centre_eV": -1.5, "lower_mark_eV": -2.5, "upper_mark_eV": -0.8}, "Pt 5d": {"electrons_per_atom": 9.0, "centre_eV": -3.43, "lower_mark_eV": -4.5, "upper_mark_eV": -1.8}, "In 5s": {"electrons_per_atom": 1.2, "centre_eV": -6.26, "lower_mark_eV": -7.9, "upper_mark_eV": -2.0}, "In 5p": {"electrons_per_atom": 2.3, "centre_eV": -2.93, "lower_mark_eV": -5.3, "upper_mark_eV": -0.5}}, "states_at_the_fermi_level_per_eV_per_atom": 0.67, "mean_states_per_eV_per_atom_in_ranges_from_the_fermi_level": {"−1.5 to 0 eV": 1.46, "−0.3 to 0 eV": 0.62, "0 to 0.3 eV": 0.64, "0 to 1.5 eV": 0.51}, "shares_at_the_fermi_level_percent": {"Ni 3d": 30, "In 5p": 28, "Y 4d": 24, "Pt 5d": 4, "In 5s": 1, "the rest": 13}, "states_at_the_fermi_level_per_eV_per_atom_of_its_element": {"Y 4d": 0.64, "Ni 3d": 0.54, "Pt 5d": 0.22, "In 5s": 0.04, "In 5p": 0.75}}, "ground_state": {"method": "r²SCAN", "program": "our DFT code", "energy_above_hull_meV_per_atom": 115, "magnetic_order": "none"}, "notes_on_the_results": {"notes": ["Within 1.5 eV of the Fermi level the density of states, per eV and atom and averaged over about 0.1 eV, is highest (2.88) at the lower end of that range. Within 1.5 eV of the Fermi level it is lowest (0.33) at +0.65 eV."]}, "run_times": {"this_property": ["Our DFT code, r²SCAN single point with density of states (8 atoms, 324 k-points, 2,312-point k-mesh for the density of states): 22 s on 16 vCPUs (AMD EPYC)."]}}